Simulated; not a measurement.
{"formula": "In2SeS2", "space_group": "I4_1md", "property": "refractive index and optical absorption", "method": {"name": "r²SCAN+rVV10 by independent particles, moved to HSE06's gap, without excitons, local fields, phonons or spin–orbit coupling", "program": "dft", "known_error": "In our tests on 54 crystals with direct gaps over 1.2 eV, it missed the refractive index measured below the gap by 3% on average, while Abbe numbers were about a quarter too high, and absorption near the edge was often only half the measured."}, "notes": ["The onsets share the error of HSE06's gap. In our tests on 150 semiconductors to which it gave 1 to 4 eV, HSE06 missed the measured gap by 0.3 eV on average, and was up to about 1 eV too narrow in ionic ones.", "The remaining notes are on the crystal's structure and ground state.", "The gap in r²SCAN+rVV10 is typically 20 to 30% too narrow, by our tests."], "caution": "Some of these results are doubtful; see the notes after them.", "values": {"refractive_index_at_long_wavelengths": 2.25, "electronic_permittivity": 5.08, "refractive_index_at_589_nm": 2.39, "refractive_index_at_589_nm_by_polarisation": {"across c": 2.37, "along c": 2.41}, "birefringence_at_long_wavelengths": 0.048, "birefringence_at_589_nm": 0.039, "abbe_number": null, "onset_of_direct_absorption_at_1_per_μm_eV": 2.73, "onset_above_band_gap_eV": 0.03, "onset_of_direct_absorption_at_10_per_μm_eV": 3.8, "direct_absorption_at_589_nm_per_μm": 0, "efficiency_of_an_ideal_solar_cell_0.5_μm_thick_by_direct_absorption_percent": 8.0}, "structure": {"cell": {"a": 7.323, "c": 11.256}, "sites": [["In", "8b", 0, 0.2339, 0], ["Se", "4a", 0, 0, 0.6068], ["S", "8b", 0, 0.2498, 0.2192]], "relaxed_in": "r²SCAN+rVV10", "starting_structure": "a calculated one, made by putting other elements into a structure from the Materials Project or the Crystallography Open Database and relaxing it with the learned potential PET-OMat"}, "ground_state": {"method": "r²SCAN+rVV10", "program": "dft", "energy_above_hull_meV_per_atom": 70, "magnetic_order": "none"}, "notes_on_the_results": {"notes": ["Every transition is moved up by 0.58 eV, which makes the least direct gap 2.70 eV, as in HSE06. That is also its band gap.", "The transition across r²SCAN+rVV10's least direct gap, at Γ, is allowed: its Kane energy 2|p|²/m is 3.7 eV, as a mean over polarisations (5.6 across c and 0.00 along c). That is summed over the 2 transitions within about 0.03 eV of the lowest.", "Some polarisation reaches 1 per μm at 2.71 eV, and at 3.24 eV all of them do, a spread of 0.53 eV. By axis, it is first reached at 2.71 eV across c and 3.24 eV along c.", "Up to 10 eV, the mean ε₂, smoothed, has peaks of 3.1 at 4.1 eV, 8.9 at 5.4 eV, 8.0 at 6.5 eV and 6.0 at 8.2 eV.", "The mean index rises by 0.1299 from 656 to 486 nm, for an Abbe number of 10.7, which doesn't count, since the crystal absorbs at or near those wavelengths.", "Sunlight (AM1.5G) offers 4.0 mA/cm² above the band gap of 2.70 eV, of which a film 500 nm thick on a mirror, with no reflection at its front, absorbs 3.6. With only the radiative loss of a perfect absorber with that gap, a film's efficiency would be 8.0%.", "Spin–orbit coupling, which is left out, narrows the band gap by 0.05 eV, and may move the onsets by as much."]}, "run_times": {"this_property": ["HSE06 single point (10 atoms, 32 k-points): 38 s on 16 vCPUs (AMD EPYC).", "r²SCAN+rVV10 single point with independent-particle optics, 2 runs (10 atoms, 75 k-points): 21 s (1 k-point for the optics, 20 empty bands) and 86 s (54 empty bands) on 4 vCPUs (AMD EPYC).", "Together these used 17 vCPU-minutes."]}}